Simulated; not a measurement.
{"step": "HfCl4* + SiCl3* → HfCl3* + SiCl4*", "face": "HfSi(210)", "about": "Part of a network of reactions for the thermal atomic layer deposition of HfSi on itself. The slab was cut from the crystal at rev-vdW-DF2's lattice (a = 6.878, b = 3.778, c = 5.234 Å), and is 6.0 Å thick, with its lowest 42% of atoms held and Si outermost. In rev-vdW-DF2 it had the lowest surface energy of 39 endings of 9 low-index faces that aren't polar, each in its smallest cell, at chemical potentials midway between those of the film's equilibria with its two neighbouring solids. In rev-vdW-DF2's tests of this slab with Cl, CO and an adatom, a finer k-mesh than the energies' moved an energy of adsorption by up to 0.004 eV (0.2%), a wider cell (where the site was the same) by 0.009 eV (0.5%), and more held layers by 0.07 eV (4.1%), where the percentages are of those energies' mean size.", "method": "Plane-wave PAW DFT in our DFT code. rev-vdW-DF2 made the structures and vibrations, from starts that learned potentials proposed, and r²SCAN+rVV10, optB88-vdW and RPBE are single points on those structures. optB88-vdW is close kin to rev-vdW-DF2, so their agreement shows little, and RPBE has no dispersion, so it binds large fragments too weakly. A star marks what is adsorbed. Each fragment is alone in its cell on a clean face, where a film that grows is crowded and rough. Energies are electronic, with no zero-point energy unless they say so. The slab is Hf24Si24, with its lowest 20 atoms held, in a cell of 1.07 nm² by 22.5 Å, with a dipole correction. Its k-mesh is 2×2 shifted for structures and 3×3 for energies, which are extrapolated from a Gaussian smearing of 0.2 eV. Each energy had a search for lower electronic states. rev-vdW-DF2's also tested for a magnet, and the other methods have spin only where it found one. Wavenumbers are with the slab held still, so by the reduced mass the stretch of a bond to one of its atoms is too low, by up to about half where that atom is much the lighter. Reactants and products are each at their lowest found, and apart, from runs that aren't among those timed here. For a metal complex that any cycle doses, a whole silane, H2, O2, O3 and N2O, that is only among the forms in which it lands from the gas. Atoms count as bonded within 1.22 times the sum of their covalent radii plus 0.1 Å, and hollows of different stacking aren't told apart.", "search": "The learned potential PET-MAD began 18 scans and 40 guesses with the bonds half made, and refined the lowest, which it also tried at 24 other places. Another learned potential climbed from 32 copies of the lowest tops. DFT tried 2 of the lowest paths, and a lower one may exist. Moves between sites and conformers are taken to be faster than the step. One calculator jumped between all these structures, which is the likely cause of any warning on its trajectory's energy.", "known_errors": ["Against 15 barriers of small molecules on Ru, Rh, Ir and NiAl, derived from measurements (three are those of functionals that match molecular beams, one of them RPBE), the mean absolute error was 0.41 eV (46% of the mean size) in rev-vdW-DF2, 0.50 (55%) in r²SCAN+rVV10, 0.35 (39%) in optB88-vdW and 0.16 (18%) in RPBE. On average rev-vdW-DF2 put the 7 from the gas 0.56 eV (77%) too low, the 5 splittings on the surface 0.29 eV (31%) too low and the 3 recombinations 0.28 eV (22%) too high. In rev-vdW-DF2, 29 differences between them of over 0.2 eV (0.87 on average) were 58% off, and 86% had the right sign. So rev-vdW-DF2 missed our pass mark (0.2 eV and 25%, with differences under 50% off and 85% right in sign). RPBE met it. Trends between faces are barely tested. No measured case had a halogen, a precursor or a large ligand, or was on Mo or a silicide.", "In all 26 whole reactions that were checked against tabulated enthalpies (of metal halides, carbonyls and RuO₄), all four methods put the way from the gaseous precursor to the film too far uphill, by a mean 1.6 to 1.9 eV a molecule (47% to 57% of the mean size). Their spread doesn't show this error, and how it's shared among the steps is unknown.", "A random 162 steps were searched again on PET-MAD alone, about three times as hard and from another seed. In rev-vdW-DF2 its top was over 0.1 eV lower (about 14% of a typical barrier) in 24, and that much higher in 11. Only 10 of the lower ones were converged saddles that lead to the products, and those were at most 0.5 eV lower.", "As a test of the program alone, VASP made r²SCAN+rVV10 single points on the same structures for 1099 steps of smaller fragments without spin. Its barriers differed from our DFT code's by a mean 0.004 eV (0.6% of their mean size), and by at most 0.03."], "outcome": "The top is a saddle that was converged on DFT's forces, with a negative curvature along its mode. DFT relaxations from its two sides gave the structures before and after it. Those could stop at 0.05 eV/Å, so either may be a shelf and no true minimum.", "top_above_the_reactants_eV": {"rev-vdW-DF2": 1.67, "r²SCAN+rVV10": 1.84, "optB88-vdW": 1.67, "RPBE": 2.14, "range": "0.47 eV, 26% of their mean size (0.17 eV without RPBE)"}, "reaction_energy_eV": {"rev-vdW-DF2": 2.32, "r²SCAN+rVV10": 2.19, "optB88-vdW": 2.3, "RPBE": 1.63, "range": "0.69 eV, 33% of their mean size (0.13 eV without RPBE)", "signs": "agree"}, "rates": {"about": "By transition-state theory, at kT/h over the highest in free energy of the top and the two sides, with no tunnelling, diffusion or count of equivalent paths. Where two fragments meet, a constant is per site, and is to be multiplied by both coverages. The adsorbate's atoms vibrate harmonically on a rigid slab, with imaginary modes and those under 50 cm⁻¹ raised to that, which understates the entropy of what is loosely bound.", "°C": [200, 300, 400], "backward": {"rev-vdW-DF2_zero_point_change_to_the_top_eV": -0.03, "rev-vdW-DF2_prefactor_over_the_top_at_300_°C_per_s": "1.3e+11", "log10_rate_constant_per_s": {"rev-vdW-DF2": [13.0, 13.1, 13.1], "r²SCAN+rVV10": [13.0, 13.1, 13.1], "optB88-vdW": [13.0, 13.1, 13.1], "RPBE": [6.0, 6.9, 7.6], "range": [7.0, 6.2, 5.5], "range_without_RPBE": [0.0, 0.0, 0.0]}}}, "in_rev-vdW-DF2": {"apart": {"HfCl4*": "Hf to 3 Hf and 2 Si; Cl to 1 Hf (×3)", "SiCl3*": "Si to 1 Hf; Cl to 1 Hf (×2)", "HfCl3*": "Hf to 3 Hf and 2 Si; Cl to 1 Hf (×2)", "SiCl4*": "Cl to 1 Hf"}, "along_the_path": {"before": {"eV_against_the_top_on_the_structures_mesh": -0.46, "parting_Hf1–Cl4_Å": 2.66, "forming_Cl4–Si7_Å": 3.61, "bonded": "Hf to 4 Hf and 2 Si; Cl to 1 Hf (×5); Si to 1 Hf"}, "top": {"eV_against_the_top_on_the_structures_mesh": 0.0, "parting_Hf1–Cl4_Å": 2.83, "forming_Cl4–Si7_Å": 2.61, "bonded": "Hf to 4 Hf and 2 Si; Cl to 1 Hf (×5); Si to 1 Hf"}, "after": {"eV_against_the_top_on_the_structures_mesh": -0.69, "parting_Hf1–Cl4_Å": 4.42, "forming_Cl4–Si7_Å": 2.27, "bonded": "Hf to 3 Hf and 2 Si; Cl to 1 Hf (×3); Cl to 2 Hf (×2); Si to 1 Hf"}}, "at_the_top": {"bonds_to_the_slab_Å": {"Hf1–Si(s)": [2.63, 2.79], "Hf1–Hf(s)": [3.33, 3.46, 3.63, 3.68], "Cl2–Hf(s)": [2.54], "Cl3–Hf(s)": [2.48], "Cl4–Hf(s)": [2.66], "Cl5–Hf(s)": [2.67], "Si7–Hf(s)": [2.73], "Cl9–Hf(s)": [2.71]}, "own_bonds_Å": {"Hf1–Cl2": 2.55, "Hf1–Cl3": 2.62, "Hf1–Cl4": 2.83, "Hf1–Cl5": 2.55, "Hf1–Cl6": 2.67, "Cl4–Si7": 2.61, "Cl6–Si7": 2.24, "Si7–Cl8": 2.09, "Si7–Cl9": 2.57}, "bader_charge_e": -1.45, "bader_charges_e": {"Hf1": 1.86, "Cl2": -0.65, "Cl3": -0.64, "Cl4": -0.67, "Cl5": -0.67, "Cl6": -0.67, "Si7": 1.35, "Cl8": -0.71, "Cl9": -0.64}, "work_function_eV": {"clean": 4.4, "with_it": 4.96}, "d_band_centre_of_the_bonded_atoms_when_clean_eV": 1.42, "largest_move_of_a_slab_atom_Å": 0.22, "wavenumbers_cm-1": "99i 50 65 68 70 76 84 95 107 120 126 138 143 167 175 184 191 202 212 213 230 241 243 256 264 363 493", "structure_Å": "Hf1 0.00 0.00 1.70; Cl2 -0.69 2.41 2.21; Cl3 1.79 -1.86 2.15; Cl4 -2.83 0.08 1.89; Cl5 2.20 1.25 1.96; Cl6 -0.98 -1.74 3.47; Si7 -2.70 -2.51 2.24; Cl8 -3.90 -3.02 3.87; Cl9 -1.30 -4.61 1.77; Si(s) -0.02 0.20 -0.93; Hf(s) -2.72 0.23 -0.77; Hf(s) 2.39 1.32 -0.70; Hf(s) -0.64 2.74 -0.31; Hf(s) 1.80 -1.93 -0.33; Si(s) -0.94 -1.90 -0.12; Hf(s) -3.34 -3.13 -0.34; Hf(s) -0.38 -4.51 -0.78"}}, "notes": ["SiCl4* is taken as it lands from the gas, with no full bond from its Si to the slab. A form with one may be much lower, and may be the one in which it lands on another face.", "Past the top further bonds part, to give Hf(SiCl3)Cl3* + Cl*, so the path doesn't end at the equation's products, and any backward rate follows only from detailed balance. ", "In rev-vdW-DF2, r²SCAN+rVV10, optB88-vdW the top lies below the reactants or the products, so the barrier is only the rise to the higher of those."], "run_times": ["a search for a fragment's poses with the learned potential PET-MAD (53 atoms): 531 s on 16 vCPUs (AMD EPYC).", "a search for a step's saddles with the learned potential PET-MAD (57 atoms): 1,568 s on 16 vCPUs (Intel Xeon).", "rev-vdW-DF2 search for a saddle and its ends in our DFT code, with the learned potential PET-MAD choosing the steps, 2 runs (57 atoms): 204 to 513 s each on 16 vCPUs (AMD EPYC, Intel Xeon).", "rev-vdW-DF2 relaxation of a slab in our DFT code (48 atoms): 69 s on 16 vCPUs (Intel Xeon).", "rev-vdW-DF2 single point on a slab in our DFT code, with a search for lower electronic states, 3 runs (48 to 57 atoms): 25 to 260 s each on 16 vCPUs (AMD EPYC, Intel Xeon).", "r²SCAN+rVV10 single point on a slab in our DFT code, with a search for lower electronic states, 2 runs (48 to 57 atoms): 90 to 204 s each on 16 vCPUs (AMD EPYC, Intel Xeon).", "optB88-vdW single point on a slab in our DFT code, with a search for lower electronic states, 2 runs (48 to 57 atoms): 39 to 50 s each on 16 vCPUs (AMD EPYC).", "RPBE single point on a slab in our DFT code, with a search for lower electronic states, 2 runs (48 to 57 atoms): 24 to 34 s each on 16 vCPUs (AMD EPYC).", "searches for saddles and their ends with a learned potential, and not DFT (57 atoms): 30 s on one shared H100.", "rev-vdW-DF2 force constants of an adsorbate by finite differences in our DFT code, 2 runs (57 atoms): 238 to 1,026 s each on 16 vCPUs (AMD EPYC, Intel Xeon)."]}